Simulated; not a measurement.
{"film": "fluorosilicate glass (SiOF) with 7% F", "guest": "Ir", "charge": "0", "method": "Plane-wave PAW DFT in our DFT code, at Γ, in fixed periodic cells with one added atom of the guest. Many starts were proposed by a learned potential, and r²SCAN found every structure here, with a cutoff of 330 eV, coarse grids and a held total spin. Energies are single points at those structures, with a free spin and the program's search for lower electronic states, in r²SCAN, r²SCAN+rVV10 and PBEsol at 570 eV, and in HSE06 and DD-PBE0 at 510 eV. (The cutoffs are smooth, and the program's warnings quote their upper ends, 10% higher.) Another method may prefer another site, spin or path than r²SCAN's. DD-PBE0 is PBE0 with 1/ε∞ of exact exchange, here 0.48. A full shell with a wide gap was tested for a magnetic state only in r²SCAN. There is no spin–orbit coupling, and no thermal or zero-point term. A cell's highest filled and lowest empty Kohn–Sham levels are given where they lie at the guest, shifted for its images, which can put them outside the gap.", "cells": "The film is modelled by 5 periodic cells, with no surface, which were chosen from 12 for a low energy and a wide gap. Each was built from chosen groups, with no dangling bond, by Wooten, Winer and Weaire's bond switching on our own rough springs, at a chosen 2.1 g/cm³, so its chemistry is assumed, and a deposited film has more defects. The learned potential PET-MAD-S 1.6 then relaxed each, with or without a brief anneal, and kept whichever of 50 or more local disturbances lowered it, and r²SCAN+rVV10 relaxed it to zero stress. This record uses 3 of them.", "check_against_measurements": "This film and charge haven't been checked. In the method's main check, which it missed, singly charged ions' barriers in SiO₂ and As₂Se₃ were about a quarter too low. Six looser comparisons were from 56% too low to 31% too high, and four disputed or doubtful measurements were missed by factors of 2 to 9.", "known_errors": "Cells' barriers scatter by a median 21% of their mean. A missed chain leaves a barrier too high, and a missed site too low. Searched twice as hard from another seed, 11 barriers under 2.8 eV moved by a mean of 7% (37% at worst). Higher ones are usually too high: 11 moved by a mean of 12% (39% at worst), mostly downwards. The RPA, at r²SCAN's structures, differed from 113 full shells' barriers by a mean of 4%, and VASP's r²SCAN from 14 barriers by 1%. In cells four times as large, 9 barriers at charge +1 moved by a mean of 1.4%, and 3 other saddles weren't found again. Real films have rarer and deeper traps, and other defects, than a few small cells do.", "film_alone": {"atoms_in_a_cell": {"Si": 36, "F": 8, "O": 68}, "density_g_per_cm3": 2.2, "r²SCAN_permittivity_at_Γ_as_a_median_of_three_cells": {"static": 3.58, "optical": 2.07}, "gap_at_Γ_eV": {"r²SCAN": 6.57, "r²SCAN+rVV10": 6.45, "PBEsol": 5.86, "HSE06": 7.68, "DD-PBE0": 10.86}}, "definitions": "A cell's barrier is the highest top on the lowest chain of hops found that takes the guest from its lowest site to a site at least 10 Å away, and counts from the lowest site. The search, in r²SCAN, pulled the guest from the low sites in many directions, ran elastic bands between some of them, converged the saddles that mattered, and relaxed to both sides of each. The other methods were run only at the first site and r²SCAN's one or two highest tops, so they can miss their own highest. It's that atom's own barrier, with no field and no other defect. The charge is the whole cell's, and the barrier has no correction for its images. The film's strain energy is that of its atoms as they stand, with the guest taken away, over the untouched film. Its lasting change compares the last site with the first, each emptied and relaxed. Two of the film's atoms count as bonded up to 0.33 Å over their covalent radii's sum, unless both are Si, Ge, B or P and they share two or more N, O or C neighbours. A bond is listed as broken or made only if their distance also changes by over 0.5 Å, and a metal's contacts with metals, Si or Ge aren't listed.", "this_charge's_mean_energy_over_the_stablest_at_mid-gap_eV": {"r²SCAN": 0.0, "HSE06": 0.0}, "mean_barrier_eV": {"r²SCAN": 2.04, "r²SCAN+rVV10": 2.03, "PBEsol": 2.18, "HSE06": 2.11, "DD-PBE0": 2.16}, "methods_spread_percent_of_r²SCAN's": 7, "methods_agree_on_the_cells'_order": true, "rates": {"about": "log₁₀ of the rate a second of such a move, from each method's mean barrier, with an assumed prefactor of 10¹³ a second, no field, and the film and the charge unchanged. An error of 0.2 eV is 1.5 powers of ten at 400 °C.", "100 °C": {"r²SCAN": -14.6, "r²SCAN+rVV10": -14.4, "PBEsol": -16.4, "HSE06": -15.5, "DD-PBE0": -16.2, "r²SCAN's_slowest_and_fastest_cells": [-18.9, -12.1]}, "400 °C": {"r²SCAN": -2.3, "r²SCAN+rVV10": -2.2, "PBEsol": -3.3, "HSE06": -2.8, "DD-PBE0": -3.2, "r²SCAN's_slowest_and_fastest_cells": [-4.7, -0.9]}}, "by_cell": {"cell 1": {"search": "293 pulls and 14 bands met 204 sites and 29 converged saddles, in 12,163 force calls, of which the last 4,200 gained little or nothing.", "barrier_eV": {"r²SCAN": 1.9, "r²SCAN+rVV10": 1.88, "PBEsol": 1.97, "HSE06": 1.97, "DD-PBE0": 2.07}, "r²SCAN": {"lowest_site": {"film's_bonds_changed": {"broken": {"Si–O": 1}}, "neighbours_Å": "O 1.90, O 2.14, Si 2.19", "guest's_Bader_charge_e": -0.14, "cell's_moment_μB": 1.0, "guest's_Hirshfeld_moment_μB": 0.82, "highest_filled_level": {"over_the_film's_valence_edge_eV": 2.84, "share_on_the_guest": 0.82}, "lowest_empty_level": {"over_the_film's_valence_edge_eV": 4.39, "share_on_the_guest": 0.76}, "film's_strain_energy_eV": 6.34, "atoms_within_3.6_Å_of_the_guest_xyz": "O 0.57 1.70 -0.64; O -0.81 -1.79 0.85; Si -1.74 -0.09 -1.33; O 2.85 -0.25 0.64; O 1.34 -1.60 2.31; O -2.90 -1.02 -0.57; O -1.45 -0.94 -2.69; Si 0.31 -2.67 1.74; Si -2.50 -1.88 0.72; Si 1.79 2.70 -0.36; O -2.44 1.32 -1.77; F -1.50 1.93 2.29; Si 2.77 -0.88 2.12"}, "highest_top": {"distance_from_the_lowest_site_Å": 6.4, "film's_bonds_changed_since_then": {"broken": {"Si–O": 1}, "made": {"Si–O": 1}}, "neighbours_Å": "O 1.95, Si 2.21", "guest's_Bader_charge_e": -0.13, "cell's_moment_μB": 1.0, "guest's_Hirshfeld_moment_μB": 0.92, "highest_filled_level": {"over_the_film's_valence_edge_eV": 2.74, "share_on_the_guest": 0.68}, "lowest_empty_level": {"over_the_film's_valence_edge_eV": 4.0, "share_on_the_guest": 0.83}, "film's_strain_energy_eV": 6.05}, "hops": [{"top_eV": 1.46, "top_is": "the highest point of a pull or a band, as no saddle converged", "neighbours_at_the_top_Å": "O 1.97, Si 2.29, F 2.37", "next_site_eV": 0.29, "neighbours_there_Å": "O 1.88, O 2.12, Si 2.22", "guest_moves_Å": 1.2, "film's_largest_move_Å": 1.5, "lesser_sites_passed": 2}, {"top_eV": 1.55, "neighbours_at_the_top_Å": "O 2.05, O 2.15, O 2.44, Si 2.66", "next_site_eV": 0.67, "neighbours_there_Å": "O 1.92, O 2.13, Si 2.22", "guest_moves_Å": 2.2, "film's_largest_move_Å": 1.6, "lesser_sites_passed": 2}, {"top_eV": 1.64, "top_is": "the highest point of a pull or a band, as no saddle converged", "neighbours_at_the_top_Å": "O 2.02, O 2.19, Si 2.27, Si 2.48", "next_site_eV": 0.33, "neighbours_there_Å": "O 1.89, Si 2.26, O 2.37, O 2.43", "guest_moves_Å": 3.6, "film's_largest_move_Å": 1.2, "lesser_sites_passed": 2}, {"top_eV": 1.76, "neighbours_at_the_top_Å": "O 2.20, O 2.57", "next_site_eV": 0.38, "neighbours_there_Å": "O 1.92, O 2.11, Si 2.21", "guest_moves_Å": 3.5, "film's_largest_move_Å": 1.1, "lesser_sites_passed": 2}, {"top_eV": 1.63, "neighbours_at_the_top_Å": "O 2.00, Si 2.35, O 2.48, O 2.58", "next_site_eV": 0.9, "neighbours_there_Å": "O 2.14, O 2.17", "guest_moves_Å": 1.9, "film's_largest_move_Å": 1.1}, {"top_eV": 1.9, "neighbours_at_the_top_Å": "O 1.95, Si 2.21", "next_site_eV": 0.39, "neighbours_there_Å": "O 1.92, O 2.16, Si 2.20", "guest_moves_Å": 6.0, "film's_largest_move_Å": 1.2, "lesser_sites_passed": 3}], "film's_bonds_changed_at_the_end": {"broken": {"Si–O": 1}, "made": {"Si–O": 1}}, "lasting_change_in_the_film_eV": 0.0}}, "cell 2": {"search": "10 paths that a learned potential proposed, 386 pulls (33 of them drawing together atoms of the film that had lost a bond) and 21 bands met 219 sites and 52 converged saddles, in 15,761 force calls, of which the last 3,672 gained little or nothing.", "barrier_eV": {"r²SCAN": 1.86, "r²SCAN+rVV10": 1.85, "PBEsol": 2.03, "HSE06": 1.96, "DD-PBE0": 2.08}, "r²SCAN": {"lowest_site": {"film's_bonds_changed": {"broken": {"Si–O": 1}}, "neighbours_Å": "O 1.90, O 2.12, Si 2.21", "guest's_Bader_charge_e": -0.15, "cell's_moment_μB": 1.0, "guest's_Hirshfeld_moment_μB": 0.82, "highest_filled_level": {"over_the_film's_valence_edge_eV": 2.66, "share_on_the_guest": 0.81}, "lowest_empty_level": {"over_the_film's_valence_edge_eV": 4.28, "share_on_the_guest": 0.76}, "film's_strain_energy_eV": 6.02, "atoms_within_3.6_Å_of_the_guest_xyz": "O 1.40 -1.19 -0.50; O -1.56 1.32 0.56; Si -1.32 -1.75 0.25; O 0.49 2.92 0.47; O -2.68 -1.11 0.98; Si -2.97 0.46 0.87; Si 2.97 -0.88 -0.57; O -1.74 -2.42 -1.18; Si -1.08 2.90 0.83; O -0.93 -2.98 1.22; O 1.99 -0.40 2.90; O 3.28 0.53 -1.31"}, "highest_top": {"distance_from_the_lowest_site_Å": 1.6, "film's_bonds_changed_since_then": {"made": {"Si–O": 1}}, "neighbours_Å": "O 2.13, O 2.17, O 2.40, Si 2.69", "guest's_Bader_charge_e": 0.02, "cell's_moment_μB": 1.0, "guest's_Hirshfeld_moment_μB": 0.85, "highest_filled_level": {"over_the_film's_valence_edge_eV": 2.98, "share_on_the_guest": 0.8}, "lowest_empty_level": {"over_the_film's_valence_edge_eV": 4.48, "share_on_the_guest": 0.74}, "film's_strain_energy_eV": 2.2, "atoms_within_3.6_Å_of_the_guest_xyz": "O -0.61 1.85 -0.86; O 0.88 -1.24 1.55; O 0.25 -1.98 -1.34; Si 0.49 0.05 2.57; Si -1.39 -2.12 -0.90; F 1.43 1.30 2.23; Si 1.83 -1.79 -1.63; O -2.75 -1.32 -0.43; Si -2.10 2.30 -0.24; O -1.01 0.56 2.91; O 2.18 -0.40 -2.37; O 2.67 -1.85 -0.24; Si 2.37 -1.97 1.32; Si 0.49 2.95 -1.51; O 3.21 1.16 -0.42; O -2.05 2.44 1.35; O 1.61 2.13 -2.28; O -3.24 1.27 -0.69; Si 2.76 1.04 -1.97"}, "hops": [{"top_eV": 1.86, "neighbours_at_the_top_Å": "O 2.13, O 2.17, O 2.40, Si 2.69", "next_site_eV": 0.52, "neighbours_there_Å": "O 1.93, O 2.18, Si 2.22, O 2.67", "guest_moves_Å": 2.7, "film's_largest_move_Å": 1.6, "lesser_sites_passed": 2}, {"top_eV": 1.47, "neighbours_at_the_top_Å": "O 2.02, O 2.05", "next_site_eV": 0.61, "neighbours_there_Å": "O 1.89, O 2.15, Si 2.26, F 2.53", "guest_moves_Å": 0.8, "film's_largest_move_Å": 1.7, "lesser_sites_passed": 2}, {"top_eV": 1.43, "neighbours_at_the_top_Å": "O 2.02, O 2.16, Si 2.43", "next_site_eV": 0.27, "neighbours_there_Å": "O 1.89, F 2.12, Si 2.20, O 2.56", "guest_moves_Å": 1.1, "film's_largest_move_Å": 2.3}, {"top_eV": 1.74, "neighbours_at_the_top_Å": "O 1.91, Si 2.25, O 2.32", "next_site_eV": 0.51, "neighbours_there_Å": "O 1.87, O 2.12, Si 2.19", "guest_moves_Å": 3.6, "film's_largest_move_Å": 1.3, "lesser_sites_passed": 1}, {"top_eV": 1.66, "neighbours_at_the_top_Å": "O 1.95, Si 2.27, O 2.64", "next_site_eV": 0.97, "neighbours_there_Å": "O 2.14, O 2.14", "guest_moves_Å": 4.7, "film's_largest_move_Å": 1.2, "lesser_sites_passed": 5}, {"top_eV": 1.83, "neighbours_at_the_top_Å": "O 2.03, O 2.53", "next_site_eV": 0.77, "neighbours_there_Å": "O 1.85, O 2.08, Si 2.21", "guest_moves_Å": 2.5, "film's_largest_move_Å": 2.0, "lesser_sites_passed": 2}], "film's_bonds_changed_at_the_end": {"broken": {"Si–O": 1}, "made": {"Si–O": 1}}, "lasting_change_in_the_film_eV": 0.0}}, "cell 3": {"search": "12 paths that a learned potential proposed, 170 pulls (16 of them drawing together atoms of the film that had lost a bond) and 15 bands met 168 sites and 49 converged saddles, in 9,662 force calls, of which the last 4,167 gained little or nothing.", "barrier_eV": {"r²SCAN+rVV10": 2.35, "PBEsol": 2.53, "HSE06": 2.41, "DD-PBE0": 2.33}, "r²SCAN": {"lowest_site": {"film's_bonds_changed": {"broken": {"Si–O": 1}}, "neighbours_Å": "O 1.89, O 2.18, Si 2.23", "guest's_Bader_charge_e": -0.14, "cell's_moment_μB": 1.0, "guest's_Hirshfeld_moment_μB": 0.84, "highest_filled_level": {"over_the_film's_valence_edge_eV": 2.49, "share_on_the_guest": 0.67}, "lowest_empty_level": {"over_the_film's_valence_edge_eV": 4.1, "share_on_the_guest": 0.76}, "film's_strain_energy_eV": 5.63, "atoms_within_3.6_Å_of_the_guest_xyz": "O 1.55 0.94 0.54; O -2.06 -0.67 -0.25; Si -0.17 0.69 -2.11; Si -2.55 0.82 -0.86; O 0.28 -2.89 0.53; O -1.72 1.26 -2.17; O -2.56 1.94 0.31; Si 2.95 1.33 -0.14; O 2.26 -1.63 1.64; O -0.12 -0.45 -3.27; O 0.85 1.84 -2.62; Si 1.90 -2.75 0.55; O 2.45 -2.35 -0.90; Si -3.02 -1.92 0.34"}, "highest_top": {"distance_from_the_lowest_site_Å": 7.6, "film's_bonds_changed_since_then": {"made": {"Si–O": 1}}, "neighbours_Å": "O 2.05, Si 2.34, O 2.61", "guest's_Bader_charge_e": -0.03, "cell's_moment_μB": 1.0, "guest's_Hirshfeld_moment_μB": 0.92, "highest_filled_level": {"over_the_film's_valence_edge_eV": 3.14, "share_on_the_guest": 0.87}, "lowest_empty_level": {"over_the_film's_valence_edge_eV": 4.62, "share_on_the_guest": 0.8}, "film's_strain_energy_eV": 1.93, "atoms_within_3.6_Å_of_the_guest_xyz": "O -1.00 1.69 0.59; Si -1.13 1.67 -1.19; O 1.68 0.05 2.00; O -2.32 0.61 -1.68; O 2.97 0.78 -0.05; F -0.06 2.04 -2.33; O -0.66 0.76 3.03; Si -1.51 1.83 2.15; F 1.59 -2.60 -1.09; O -2.11 -2.06 -1.46; Si -2.20 -0.80 -2.46; Si 0.78 0.11 3.35; Si 3.18 0.08 1.38; O -0.87 -0.82 -3.35"}, "hops": [{"top_eV": 1.99, "neighbours_at_the_top_Å": "O 2.12, O 2.25, O 2.29, Si 2.55", "next_site_eV": 0.42, "neighbours_there_Å": "O 1.89, O 2.10, Si 2.26", "guest_moves_Å": 2.0, "film's_largest_move_Å": 1.4, "lesser_sites_passed": 4}, {"top_eV": 2.25, "neighbours_at_the_top_Å": "O 2.09, O 2.32, Si 2.37", "next_site_eV": 0.84, "neighbours_there_Å": "O 1.90, O 2.12, Si 2.23", "guest_moves_Å": 4.2, "film's_largest_move_Å": 1.5, "lesser_sites_passed": 4}, {"top_eV": 1.82, "neighbours_at_the_top_Å": "O 1.97, Si 2.33, O 2.37, O 2.39", "next_site_eV": 0.68, "neighbours_there_Å": "O 1.92, O 2.24, Si 2.26, O 2.49", "guest_moves_Å": 0.8, "film's_largest_move_Å": 1.7}, {"neighbours_at_the_top_Å": "O 2.05, Si 2.34, O 2.61", "next_site_eV": 1.2, "neighbours_there_Å": "O 1.92, Si 2.20, O 2.20", "guest_moves_Å": 3.1, "film's_largest_move_Å": 2.2}, {"neighbours_at_the_top_Å": "O 2.16, O 2.29, Si 2.42, O 2.42", "next_site_eV": 1.19, "neighbours_there_Å": "O 1.90, O 2.14, Si 2.24", "guest_moves_Å": 1.8, "film's_largest_move_Å": 1.7, "lesser_sites_passed": 1}, {"top_eV": 2.15, "next_site_eV": 1.33, "neighbours_there_Å": "O 2.01, O 2.11", "guest_moves_Å": 2.9, "film's_largest_move_Å": 1.2, "lesser_sites_passed": 1}], "film's_bonds_changed_at_the_end": {"made": {"Si–O": 1}}, "lasting_change_in_the_film_eV": 0.0}}}, "run_times": ["further relaxations at one charge, in r²SCAN at the searches' cutoff, in our DFT code, 3 runs (113 atoms): 3,448 to 9,141 s each on 16 vCPUs (Intel Xeon).", "a stretch of the search for hops, in r²SCAN at the searches' cutoff, in our DFT code, 4 runs (113 atoms): 8,242 to 12,154 s each on 16 vCPUs (AMD EPYC, Intel Xeon).", "a stretch of the search for hops, in r²SCAN at the searches' cutoff, in our DFT code, 6 runs (113 atoms): 802 to 3,410 s each on one H100.", "bands that could complete a lower chain, in r²SCAN at the searches' cutoff, in our DFT code, 3 runs (113 atoms): 102 to 213 s each on one H100.", "single points in r²SCAN, with the search for lower states, in our DFT code, 9 runs (112 to 113 atoms): 249 to 1,672 s each on 8 vCPUs (AMD EPYC, AMD EPYC 9755, Intel Xeon).", "single points in r²SCAN, then r²SCAN+rVV10, then PBEsol, with the search for lower states, in our DFT code, 9 runs (113 atoms): 183 to 770 s each on 8 vCPUs (AMD EPYC, AMD EPYC 9755, Intel Xeon, Intel Xeon 6975P-C).", "single points in HSE06, then DD-PBE0, with the search for lower states, in our DFT code, 9 runs (113 atoms): 35 to 45 s each on one H100.", "relaxations of the film with the guest taken out, in r²SCAN at the searches' cutoff, in our DFT code, 3 runs (112 atoms): 220 to 325 s each on 4 vCPUs (AMD EPYC).", "searches for saddles and their ends with a learned potential, and not DFT, 4 runs (113 atoms): 298 to 674 s each on one shared H100.", "saddles from proposed paths, in r²SCAN at the searches' cutoff, in our DFT code, 2 runs (113 atoms): 666 to 774 s each on one H100."]}